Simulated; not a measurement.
{"material": "amorphous SiO₂/largely crystalline HfO₂ with an oxide layer of 50% Al and 50% B", "family": "dipole layers between amorphous silica and largely crystalline hafnia", "design": {"dopant": "Al", "codopant": "B", "share": 50}, "added_cations_1e14_per_cm2": {"Al": 3.63, "B": 3.63}, "method": "Learned potentials made this structure. NEP89 quenched the two films, and PET-MAD relaxed them, and then, with every mass set to 25 u, melted the middle of the stack at 5000 K, held it at 3200 K for 4.5 ps, cooled it to 1400 K in 9 ps and then to 100 K, and relaxed it. r²SCAN at 500 eV (PAW, Γ point, dipole correction) then relaxed it for up to 12 steps, towards 0.12 eV/Å. Atoms tagged 0 stayed where the potentials put them, and those tagged 2 moved as one body. The undoped stacks' and crystalline oxides' values were calculated beforehand in the DFT code, with the same PAW files. A threshold shift is the vacuum step of a blank, which is the same stack with a layer of HfO₂, less this stack's.", "check_against_measurements": "This method missed its check: for six elements, differences between mean shifts were 0.32 V off, where 0.25 was allowed and predicting no change gives 0.44. That supports a large change's direction, and not its size. The other quantities are unchecked. Measured with Al alone, in other stacks: +40 mV for each 10¹⁴/cm² (Suarez-Segovia et al., IEEE Electron Device Letters), and +0.12 V for 0.56 nm of its oxide (Zheng et al., IEEE Transactions on Electron Devices, 2022). No measured shift was compared for B.", "limits": "There is no silicon channel, gate metal or fixed charge, and the layer was put at the interface by hand. The potentials have no explicit long-range electrostatics. PET-MAD's energies favour large dipoles more than r²SCAN's do, so it probably exaggerates differences between layers. The slab's free faces can set its gap. The melt's height is fixed by an assumed volume for each oxide, which the added thickness mostly repeats.", "note": "This is one small glass. Its step scatters from glass to glass by 0.6 to 1.2 V, depending on the layer, so only the mean of many is a prediction. A state's shares are as the DFT code divides it among the atoms, and another division would give other shares.", "zero_of_the_shifts": "The blank only adds HfO₂ to HfO₂, which should shift nothing, yet its vacuum step lies 0.26 ± 0.05 V from that of the stack with no layer, for an unknown cause. So the zero of these shifts is unsure by about that much, and those from the blank were mostly more negative than the measured ones.", "threshold_shift_of_all_cells_V": {"mean": 0.003, "standard_error": 0.094, "cells": 128, "mean_from_the_stack_with_no_layer": 0.268}, "r2SCAN": {"vacuum_step_hafnia_less_silica_eV": -1.134, "slab_gap_eV": 4.057, "highest_filled_state_shares": {"O": 0.95, "Si": 0.0, "Hf": 0.03, "Al": 0.01, "B": 0.01}, "lowest_empty_state_shares": {"O": 0.38, "Si": 0.0, "Hf": 0.62, "Al": 0.0, "B": 0.0}, "threshold_shift_V": -0.556, "largest_force_left_eV_per_angstrom": 0.08, "dopants": {"Al": {"effective_coordination_number": 4.08, "oxygen_bond_angstrom": 1.803, "share_of_its_oxygens_on_Si": 0.07, "share_of_its_oxygens_on_Hf": 0.71}, "B": {"effective_coordination_number": 3.19, "oxygen_bond_angstrom": 1.406, "share_of_its_oxygens_on_Si": 0.08, "share_of_its_oxygens_on_Hf": 0.77}}, "Si_O_Si_bridges": 46, "oxygens_on_one_Si": 4, "O_O_bonds": 0}, "structure_from_the_learned_potentials": {"cell_angstrom": [10.5, 10.5, 29.0], "elements": "O O O O O O O O O Si O O Si Si O Si Si Si O O O O O O O Si O O O O O Si O O O O O O O O O O Si Si Si O Si O O O Si O O O Si Si O O Si Si Si O Si O Si Si O O Si O Si Si O Hf O O O O O O O Hf Hf O O O Hf Hf O Hf O O O Hf Hf O Hf O O O Hf O O O O O O Hf O O O O Hf O O Hf O Hf Hf O O O O Hf O Hf O O O O O Hf O Hf Hf O Hf Hf O Hf O Hf O O O Al Al O O B B O O O O O B Al O O O Al B O", "tags": "10010001001010111010110111011000110111100011001000000010111011111011000022212112122111212112221111111212121121222111112212211211122222122122212211111111111111111111", "positions_angstrom": [[1.599, 1.419, 10.658], [7.977, 2.748, 7.115], [0.426, 9.484, 7.697], [1.901, 7.557, 18.06], [2.584, 2.646, 5.987], [4.185, 0.449, 6.448], [9.515, 9.741, 5.51], [1.666, 5.718, 10.168], [2.039, 4.202, 8.014], [7.746, 1.691, 8.31], [0.198, 10.223, 12.352], [6.371, 1.012, 7.854], [2.496, 0.579, 9.6], [0.568, 9.525, 6.071], [5.832, 4.337, 13.095], [5.284, 5.019, 9.976], [1.46, 6.162, 11.702], [9.56, 9.828, 8.485], [6.495, 10.297, 10.438], [1.297, 8.131, 5.573], [8.552, 6.299, 10.283], [4.1, 0.678, 9.866], [8.597, 4.931, 5.873], [8.702, 8.381, 12.083], [7.548, 2.152, 9.85], [1.006, 3.728, 13.521], [0.085, 3.268, 6.485], [7.904, 5.965, 12.755], [5.719, 6.073, 11.174], [8.351, 9.051, 7.729], [9.152, 0.88, 8.315], [5.559, 10.349, 7.106], [8.752, 0.93, 17.429], [10.43, 6.46, 12.067], [2.138, 6.81, 7.749], [2.142, 9.505, 9.993], [9.696, 9.477, 10.032], [6.242, 1.93, 12.097], [1.832, 4.87, 12.676], [9.245, 4.48, 8.457], [2.243, 1.184, 8.14], [7.773, 6.522, 7.824], [8.885, 6.795, 11.78], [2.851, 8.979, 11.394], [9.147, 3.828, 6.949], [1.614, 5.299, 5.691], [5.15, 3.111, 12.266], [8.038, 7.598, 5.488], [1.598, 0.23, 5.738], [6.657, 4.666, 9.084], [1.607, 3.85, 6.495], [4.051, 5.562, 9.007], [10.165, 6.702, 6.853], [6.602, 9.758, 5.967], [7.147, 1.147, 11.06], [1.216, 6.734, 6.414], [1.014, 2.182, 12.987], [5.762, 6.88, 13.873], [5.061, 9.851, 9.879], [2.69, 1.112, 6.57], [6.254, 5.872, 12.74], [2.304, 7.546, 11.946], [9.351, 9.774, 11.587], [4.41, 8.806, 10.949], [1.383, 0.819, 12.158], [8.066, 5.465, 9.005], [4.745, 3.695, 10.784], [8.429, 0.569, 11.833], [8.619, 6.443, 6.452], [5.19, 9.317, 8.338], [2.451, 5.576, 8.762], [8.099, 9.102, 6.118], [5.626, 3.932, 21.695], [4.156, 7.433, 23.082], [2.861, 2.186, 23.457], [6.45, 3.397, 17.919], [5.303, 9.182, 23.508], [1.758, 5.579, 19.868], [0.581, 2.254, 16.492], [8.156, 3.934, 21.505], [4.329, 6.305, 16.395], [6.743, 5.682, 21.986], [1.492, 2.186, 21.982], [1.781, 2.032, 19.693], [8.641, 9.7, 15.329], [9.352, 4.718, 17.414], [1.493, 9.184, 21.98], [6.093, 7.01, 15.907], [0.054, 2.182, 23.509], [8.031, 0.501, 19.299], [7.129, 2.269, 15.396], [2.862, 9.187, 23.455], [2.86, 5.688, 23.456], [4.156, 0.432, 23.085], [3.382, 4.047, 19.484], [1.952, 3.469, 14.908], [2.899, 5.008, 16.124], [6.297, 0.89, 18.013], [7.216, 5.171, 15.675], [2.405, 4.171, 17.775], [8.087, 7.296, 19.292], [2.906, 7.434, 21.498], [9.478, 5.61, 19.677], [5.301, 5.682, 23.508], [3.501, 9.282, 15.699], [8.11, 5.685, 23.461], [9.392, 2.452, 19.464], [7.278, 0.486, 16.116], [0.376, 3.935, 21.696], [1.828, 9.204, 19.958], [0.377, 7.435, 21.695], [0.054, 9.184, 23.508], [9.407, 7.434, 23.088], [1.868, 10.497, 17.803], [10.074, 10.279, 19.116], [8.177, 4.102, 19.255], [9.947, 7.723, 18.439], [3.224, 0.356, 19.42], [4.155, 3.932, 23.086], [8.156, 0.434, 21.503], [4.483, 2.199, 19.061], [8.112, 2.186, 23.463], [8.158, 7.433, 21.503], [9.352, 5.454, 15.538], [4.302, 5.734, 19.342], [6.744, 2.184, 21.988], [5.899, 9.1, 15.922], [7.331, 9.174, 19.786], [0.963, 5.707, 16.197], [2.906, 0.434, 21.499], [5.628, 0.434, 21.696], [9.409, 0.433, 23.086], [0.377, 0.434, 21.692], [1.491, 5.686, 21.982], [3.325, 7.488, 19.451], [5.303, 2.183, 23.512], [6.744, 9.184, 21.985], [0.206, 1.526, 18.344], [5.63, 7.433, 21.694], [9.406, 3.933, 23.089], [8.112, 9.186, 23.46], [0.469, 5.93, 18.298], [2.904, 3.934, 21.501], [0.053, 5.684, 23.51], [6.976, 5.642, 19.893], [0.724, 8.989, 18.533], [4.095, 2.009, 14.827], [4.292, 9.22, 19.221], [0.44, 9.25, 15.92], [1.575, 2.288, 15.647], [9.648, 8.807, 15.525], [9.383, 7.432, 15.38], [5.056, 0.611, 15.302], [2.65, 10.264, 12.443], [6.846, 2.211, 19.87], [3.984, 2.469, 13.158], [4.745, 9.794, 15.622], [6.346, 3.644, 16.113], [4.523, 3.493, 15.76], [7.169, 7.204, 17.573], [10.11, 4.274, 14.073], [1.993, 10.043, 16.055], [5.953, 2.177, 18.646], [2.441, 1.243, 15.38]]}, "structure_after_r2SCAN": {"cell_angstrom": [10.5, 10.5, 29.0], "elements": "O O O O O O O O O Si O O Si Si O Si Si Si O O O O O O O Si O O O O O Si O O O O O O O O O O Si Si Si O Si O O O Si O O O Si Si O O Si Si Si O Si O Si Si O O Si O Si Si O Hf O O O O O O O Hf Hf O O O Hf Hf O Hf O O O Hf Hf O Hf O O O Hf O O O O O O Hf O O O O Hf O O Hf O Hf Hf O O O O Hf O Hf O O O O O Hf O Hf Hf O Hf Hf O Hf O Hf O O O Al Al O O B B O O O O O B Al O O O Al B O", "tags": "10010001001010111010110111011000110111100011001000000010111011111011000022212112122111212112221111111212121121222111112212211211122222122122212211111111111111111111", "positions_angstrom": [[1.562, 1.335, 10.621], [7.977, 2.748, 7.115], [0.426, 9.484, 7.697], [2.034, 7.372, 17.875], [2.584, 2.646, 5.987], [4.185, 0.449, 6.448], [9.515, 9.741, 5.51], [1.645, 5.706, 10.151], [2.039, 4.202, 8.014], [7.746, 1.691, 8.31], [0.202, 10.14, 12.344], [6.371, 1.012, 7.854], [2.5, 0.53, 9.58], [0.568, 9.525, 6.071], [5.815, 4.295, 13.037], [5.281, 5.003, 9.95], [1.462, 6.136, 11.689], [9.56, 9.828, 8.485], [6.516, 10.289, 10.418], [1.297, 8.131, 5.573], [8.576, 6.311, 10.26], [4.098, 0.658, 9.872], [8.597, 4.931, 5.873], [8.671, 8.351, 12.07], [7.559, 2.154, 9.847], [1.019, 3.656, 13.447], [0.085, 3.268, 6.485], [7.908, 5.904, 12.706], [5.711, 6.053, 11.141], [8.351, 9.051, 7.729], [9.152, 0.88, 8.315], [5.559, 10.349, 7.106], [8.863, 0.734, 17.252], [10.44, 6.458, 12.062], [2.138, 6.81, 7.749], [2.176, 9.444, 9.953], [9.692, 9.452, 10.025], [6.247, 1.901, 12.075], [1.843, 4.829, 12.636], [9.245, 4.48, 8.457], [2.243, 1.184, 8.14], [7.773, 6.522, 7.824], [8.891, 6.773, 11.769], [2.874, 8.928, 11.365], [9.147, 3.828, 6.949], [1.614, 5.299, 5.691], [5.142, 3.073, 12.195], [8.038, 7.598, 5.488], [1.598, 0.23, 5.738], [6.657, 4.666, 9.084], [1.607, 3.85, 6.495], [4.051, 5.562, 9.007], [10.165, 6.702, 6.853], [6.602, 9.758, 5.967], [7.171, 1.133, 11.047], [1.216, 6.734, 6.414], [1.0, 2.111, 12.926], [5.761, 6.841, 13.801], [5.074, 9.843, 9.88], [2.69, 1.112, 6.57], [6.256, 5.824, 12.687], [2.337, 7.498, 11.931], [9.343, 9.735, 11.581], [4.44, 8.78, 10.941], [1.371, 0.743, 12.124], [8.066, 5.465, 9.005], [4.75, 3.661, 10.721], [8.45, 0.551, 11.819], [8.619, 6.443, 6.452], [5.19, 9.317, 8.338], [2.451, 5.576, 8.762], [8.099, 9.102, 6.118], [5.802, 3.759, 21.513], [4.332, 7.259, 22.9], [3.036, 2.012, 23.275], [6.537, 3.25, 17.759], [5.479, 9.009, 23.326], [1.926, 5.433, 19.704], [0.64, 2.108, 16.35], [8.332, 3.76, 21.323], [4.402, 6.202, 16.332], [6.918, 5.509, 21.804], [1.668, 2.012, 21.8], [1.928, 1.844, 19.505], [8.742, 9.634, 15.08], [9.408, 4.597, 17.247], [1.669, 9.011, 21.798], [6.15, 6.919, 15.819], [0.23, 2.009, 23.327], [8.15, 0.327, 19.115], [7.222, 2.177, 15.25], [3.037, 9.014, 23.273], [3.036, 5.515, 23.274], [4.332, 0.259, 22.903], [3.518, 3.894, 19.299], [1.98, 3.371, 14.803], [2.961, 4.933, 15.951], [6.411, 0.739, 17.838], [7.237, 5.082, 15.546], [2.475, 4.112, 17.609], [8.25, 7.137, 19.126], [3.082, 7.261, 21.316], [9.652, 5.42, 19.518], [5.477, 5.508, 23.326], [3.594, 9.169, 15.471], [8.286, 5.512, 23.279], [9.521, 2.266, 19.275], [7.377, 0.381, 15.933], [0.552, 3.762, 21.514], [1.975, 9.026, 19.768], [0.553, 7.261, 21.513], [0.23, 9.011, 23.326], [9.583, 7.26, 22.906], [1.989, 10.306, 17.612], [10.196, 10.085, 18.94], [8.32, 3.932, 19.071], [10.095, 7.54, 18.262], [3.371, 0.175, 19.234], [4.331, 3.758, 22.904], [8.332, 0.261, 21.321], [4.61, 2.037, 18.887], [8.288, 2.013, 23.28], [8.334, 7.26, 21.321], [9.386, 5.384, 15.4], [4.462, 5.553, 19.185], [6.919, 2.011, 21.806], [5.986, 9.013, 15.776], [7.476, 8.999, 19.623], [1.014, 5.599, 16.004], [3.082, 0.261, 21.317], [5.804, 0.261, 21.514], [9.585, 0.259, 22.904], [0.553, 0.261, 21.51], [1.667, 5.512, 21.8], [3.459, 7.303, 19.261], [5.479, 2.01, 23.33], [6.92, 9.01, 21.803], [0.336, 1.324, 18.189], [5.806, 7.26, 21.512], [9.582, 3.76, 22.907], [8.288, 9.013, 23.278], [0.609, 5.744, 18.131], [3.079, 3.761, 21.319], [0.229, 5.511, 23.328], [7.144, 5.478, 19.703], [0.865, 8.808, 18.353], [4.144, 1.904, 14.698], [4.424, 9.036, 19.016], [0.528, 9.135, 15.694], [1.631, 2.169, 15.506], [9.728, 8.723, 15.308], [9.432, 7.354, 15.19], [5.13, 0.52, 15.135], [2.65, 10.21, 12.406], [6.982, 2.049, 19.689], [3.96, 2.416, 13.049], [4.836, 9.696, 15.441], [6.406, 3.533, 15.968], [4.577, 3.387, 15.627], [7.315, 7.109, 17.416], [10.103, 4.183, 13.947], [2.082, 9.904, 15.854], [6.074, 2.025, 18.478], [2.509, 1.137, 15.232]]}, "run_times": ["melt and quench of 2 cells with the learned potential PET-MAD, 64 runs (164 atoms): 2,103 to 6,297 s each on 4 vCPUs (AMD EPYC, Intel Xeon).", "r²SCAN relaxation, 128 runs (164 atoms): 118 to 925 s each on 16 vCPUs (AMD EPYC, Intel Xeon).", "HSE06 single point, 4 runs (164 atoms): 369 to 558 s each on 16 vCPUs (AMD EPYC)."]}